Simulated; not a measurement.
{"series": "Ce on Zn's site in different crystals, at a charge of +2, as a scatterer of heat", "what_changes": "the host, in order of its own conductivity", "about": "These values are gathered from the members' own records, and the series may have further members that aren't given here. A pair of members is compared in the methods that have both. The methods disagree on it if two put it in opposite orders, each by more than any stated margin, and it's otherwise too close to tell if one is within that margin. Signs are counted likewise. A percentage is null where the mean size is within the margin. Agreement between methods doesn't show that they're right.", "quantities": [{"quantity": "the thermal resistivity that 1e20 defects per cm³ add at 300 K, in m K/kW", "methods_and_checks": ["Each value is from VASP's force constants in that method, our T-matrix for one defect, and phono3py's Boltzmann equation, with our own sum over the three lowest branches. HSE06 and PBEsol take part of their force constants from r²SCAN, so the three aren't independent. Scattering by free carriers is left out, and for dopants that give them the measured added resistivity is typically four times r²SCAN's. For other impurities r²SCAN's is typically off by a factor of 1.6, either way. Both missed our pass mark of 1.5. Defects nearly always lower the conductivity, so the tally of signs says little here."], "members": [{"member": "ordered InGaZnO4", "r²SCAN": 27.1, "HSE06": 22.7, "PBEsol": 27.2}, {"member": "ZnO", "r²SCAN": 25.9, "HSE06": 24.3, "PBEsol": 26.4}], "agreement": {"all methods": {"on_each_member's_sign": {"agree": 2, "disagree": 0}, "on_each_pair's_order": {"agree": 0, "disagree": 1}}, "HSE06 against r²SCAN": {"on_each_member's_sign": {"agree": 2, "disagree": 0}, "on_each_pair's_order": {"agree": 0, "disagree": 1}, "mean_difference": -3.0, "mean_absolute_difference_as_percent_of_the_mean_size": 11.3, "mean_absolute_difference_in_changes_between_members_as_percent_of_their_mean_size": 233.3}, "PBEsol against r²SCAN": {"on_each_member's_sign": {"agree": 2, "disagree": 0}, "on_each_pair's_order": {"agree": 1, "disagree": 0}, "mean_difference": 0.3, "mean_absolute_difference_as_percent_of_the_mean_size": 1.1, "mean_absolute_difference_in_changes_between_members_as_percent_of_their_mean_size": 33.3}}}, {"quantity": "the fall in the conductivity, as a mean over directions, at 300 K with 1e20 defects per cm³, in per cent", "methods_and_checks": ["Each value is from VASP's force constants in that method, our T-matrix for one defect, and phono3py's Boltzmann equation, with our own sum over the three lowest branches. HSE06 and PBEsol take part of their force constants from r²SCAN, so the three aren't independent. Scattering by free carriers is left out, and for dopants that give them the measured added resistivity is typically four times r²SCAN's. For other impurities r²SCAN's is typically off by a factor of 1.6, either way. Both missed our pass mark of 1.5. Defects nearly always lower the conductivity, so the tally of signs says little here."], "members": [{"member": "ordered InGaZnO4", "r²SCAN": 40.0, "HSE06": 36.6, "PBEsol": 38.8}, {"member": "ZnO", "r²SCAN": 54.2, "HSE06": 55.6, "PBEsol": 53.8}], "agreement": {"margin": 1.0, "all methods": {"on_each_member's_sign": {"agree": 2, "disagree": 0}, "on_each_pair's_order": {"agree": 1, "disagree": 0}}, "HSE06 against r²SCAN": {"on_each_member's_sign": {"agree": 2, "disagree": 0}, "on_each_pair's_order": {"agree": 1, "disagree": 0}, "mean_difference": -1.0, "mean_absolute_difference_as_percent_of_the_mean_size": 5.1, "mean_absolute_difference_in_changes_between_members_as_percent_of_their_mean_size": 33.8}, "PBEsol against r²SCAN": {"on_each_member's_sign": {"agree": 2, "disagree": 0}, "on_each_pair's_order": {"agree": 1, "disagree": 0}, "mean_difference": -0.8, "mean_absolute_difference_as_percent_of_the_mean_size": 1.7, "mean_absolute_difference_in_changes_between_members_as_percent_of_their_mean_size": 5.6}}}, {"quantity": "the guest's mean stiffness against being moved alone, as a change in per cent from that of the atom that it replaces", "methods_and_checks": ["Each value is from VASP's force constants in that method, our T-matrix for one defect, and phono3py's Boltzmann equation, with our own sum over the three lowest branches. HSE06 and PBEsol take part of their force constants from r²SCAN, so the three aren't independent. Scattering by free carriers is left out, and for dopants that give them the measured added resistivity is typically four times r²SCAN's. For other impurities r²SCAN's is typically off by a factor of 1.6, either way. Both missed our pass mark of 1.5."], "members": [{"member": "ordered InGaZnO4", "r²SCAN": 92.0, "HSE06": 104.0, "PBEsol": 95.0}, {"member": "ZnO", "r²SCAN": 64.0, "HSE06": 79.0, "PBEsol": 66.0}], "agreement": {"margin": 2.0, "all methods": {"on_each_member's_sign": {"agree": 2, "disagree": 0}, "on_each_pair's_order": {"agree": 1, "disagree": 0}}, "HSE06 against r²SCAN": {"on_each_member's_sign": {"agree": 2, "disagree": 0}, "on_each_pair's_order": {"agree": 1, "disagree": 0}, "mean_difference": 13.5, "mean_absolute_difference_as_percent_of_the_mean_size": 17.3, "mean_absolute_difference_in_changes_between_members_as_percent_of_their_mean_size": 10.7}, "PBEsol against r²SCAN": {"on_each_member's_sign": {"agree": 2, "disagree": 0}, "on_each_pair's_order": {"agree": 1, "disagree": 0}, "mean_difference": 2.5, "mean_absolute_difference_as_percent_of_the_mean_size": 3.2, "mean_absolute_difference_in_changes_between_members_as_percent_of_their_mean_size": 3.6}}}]}